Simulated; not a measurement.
{"formula": "CsKGeSe2S", "space_group": "C2/m", "property": "spin–orbit splittings at the band edges", "method": {"name": "r²SCAN with spin–orbit coupling", "program": "dft", "known_error": "In our tests on 11 semiconductors with no atom heavier than tellurium, r²SCAN's split-off energies were typically 5% under the measured ones (in Carrier and Wei, arXiv:cond-mat/0403409), while its gaps are usually too narrow, and its spin splittings have had only one test against measurement (Sakano et al., arXiv:1205.3005)."}, "notes": ["The bands, and so the gap, were made self-consistent with spin–orbit coupling, with no atom moved.", "The crystal has an inversion, which with time reversal keeps every level twofold, so no band's spins are split.", "Coordinates of k are in the reciprocal axes of the conventional cell.", "The remaining notes are on the crystal's structure and ground state.", "The gap in r²SCAN+rVV10 is typically 20 to 30% too narrow, by our tests."], "structure": {"cell": {"a": 13.988, "b": 7.047, "c": 10.175, "beta": 128.3}, "sites": [["Cs", "4i", 0.2077, 0, 0.8279], ["K", "4i", 0.4171, 0, 0.6437], ["Ge", "4i", 0.1211, 0, 0.1871], ["Se", "4i", 0.1164, 0, 0.4081], ["Se", "4i", 0.311, 0, 0.2542], ["S", "4g", 0, 0.2389, 0]], "relaxed_in": "r²SCAN+rVV10", "starting_structure": "a calculated one from the Open Quantum Materials Database"}, "values": {"r²SCAN_gap_without_the_coupling_eV": 2.18, "r²SCAN_gap_with_the_coupling_eV": 2.13, "valence_top_at": "zone-boundary point k = (0, 0, 0.5)", "conduction_bottom_at": "zone-boundary point k = (1, 0, −0.5)", "valence_spin_splitting_meV": 0, "valence_spin_splitting_coefficient_α_eV_Å": 0, "conduction_spin_splitting_meV": 0, "conduction_spin_splitting_coefficient_α_eV_Å": 0}, "ground_state": {"method": "r²SCAN+rVV10", "program": "dft", "energy_above_hull_meV_per_atom": 5, "magnetic_order": "none"}, "notes_on_the_results": {"notes": ["Without the coupling, neither edge is a threefold level that lies clear of the other bands, so no split-off energy is given."]}, "run_times": {"this_property": ["r²SCAN single point, 2 runs (12 atoms): 16 s (30 k-points) and 35 s (108 k-points) on 4 vCPUs (Intel Xeon).", "r²SCAN single point with band energies (12 atoms, 30 k-points, bands at 62 k-points): 15 s on 16 vCPUs (Intel Xeon).", "r²SCAN single point with band energies (12 atoms, 30 k-points, bands at 10 k-points): 13 s on 4 vCPUs (Intel Xeon).", "r²SCAN+SOC single point with band energies (12 atoms, 30 k-points, with a search for the band edges over many further k-points): 26 s on 16 vCPUs (Intel Xeon).", "Together these used 15 vCPU-minutes."]}}